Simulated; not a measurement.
{"property": "how strain changes a point defect's energies", "host": "zinc-blende ZnTe", "formula": "ZnTe", "defect": "P on a site of Te paired with P on a site of Te", "symbol": "P_Te–P_Te", "method": "Plane-wave PAW DFT, in a supercell of 256 sites with one k-point away from Γ, Gaussian smearing of 0.01 eV and no symmetry, at 0 K and without vibrations, dispersion or spin–orbit coupling. Each charge starts from its own lowest site, structure and spin, which a search of many sites, rebonded shapes and random moves had found in r²SCAN and HSE06, without strain and with an older build. Other low shapes or spins were tried again here, and any that came lower was taken. HSE06 relaxed the atoms to 0.005 eV/Å without strain, and to 0.01 at each strain of the series. DD-r²SCAN and r²SCAN each moved the atoms again, without strain. Each method has its own lattice and elastic constants, and its cutoff's middle is 390 eV in HSE06, 450 eV in DD-r²SCAN and 450 eV in r²SCAN. DD-r²SCAN is a dielectric-dependent global hybrid on r²SCAN, whose 12.7% of exact exchange is the inverse of r²SCAN's optical permittivity. G₀W₀ gives only the slope of the host's gap, on r²SCAN's orbitals and lattice and among 6×6×6 k-points. Each relaxed cell was searched for lower electronic states, with an open shell's net spin held. A strained one starts from the unstrained structure and magnetic order, so another form may come lower under strain. Dipoles come from the stress less the perfect supercell's, averaged over the defect's own symmetry. Charged formation energies have Kumagai and Oba's correction, with r²SCAN's static permittivity and its slope in the strain. Their dipoles take the band edge's own slope, in place of the program's estimated offset.", "known_error": "Against measurements, and as a share of their mean size, HSE06 missed the volumes of 12 dopants in Si, Ge, GaAs and diamond by 20% on average, the pressure shifts of 16 levels in Si, Ge, GaAs and InP by 19%, and the traceless dipoles of 6 defects in Si and diamond by 26%, with every clear sign right. Most of those levels' shifts are largely the band's own. No other host was checked, and so no oxide or nitride.", "definitions": "Strain and stress are positive in tension. The conventional cell's a lies along x and its b in the plane of x and y, and tensors are listed as xx, yy, zz, yz, xz and xy. The elastic dipole is minus the formation energy's slope in the strain, with the atoms' chemical potentials fixed. The relaxation volume is that energy's slope in the pressure, where 1 Å³ is 6.24 meV/GPa. It's the crystal's change of volume at a fixed number of sites. An atom's listed neighbours are only its nearest, and may leave out bonds that are over about a tenth longer. A charged defect's values depend on where its electrons go, and have the Fermi level tied to the valence band's top unless they name the conduction band. Where a strain splits either edge, dipoles and slopes take its mean, while the series takes the highest valence state and the lowest conduction one. Under biaxial strain the crystal is a film on the named plane with a free face, and under uniaxial stress a bar along the named direction with free sides, both by linear elasticity. Slopes are for the printed orientation under each equivalent plane or direction. The series takes at each sign the one that lowers the energy most, as if the defect could turn. Each charge is oriented and turned by itself, so the difference of two charges' printed slopes needn't be a level's.", "notes": ["At the charge 0: Another spin lay close in the search, so the spin is uncertain.", "At the charge -2: In the search this pair lay above its separated parts at every Fermi level, so it isn't bound, and would last only while they can't move."], "host_crystal": {"space_group": "F-43m", "a_b_c_Å": {"HSE06": [6.146, 6.146, 6.146], "DD-r²SCAN": [6.111, 6.111, 6.111], "r²SCAN": [6.114, 6.114, 6.114]}, "volume_per_atom_Å3": {"HSE06": 29.02, "DD-r²SCAN": 28.53, "r²SCAN": 28.57}, "bulk_modulus_GPa": {"HSE06": 48, "DD-r²SCAN": 51, "r²SCAN": 50}, "elastic_constants_in_HSE06_GPa": {"C11": 69, "C12": 37, "C44": 32}, "band_gap_eV": {"HSE06": 2.16, "DD-r²SCAN": 2.5, "r²SCAN": 1.8}, "gap_under_pressure_meV_per_GPa": {"HSE06": 109.3, "DD-r²SCAN": 105.4, "r²SCAN": 101.0, "G₀W₀": 112.7}, "dipole_to_add_per_unit_charge_for_the_conduction_band_in_HSE06_eV": [5.2, 5.2, 5.2, 0.0, 0.0, 0.0]}, "states": [{"charge": 1, "net_spin_μB": 1, "structure_in_HSE06": {"point_group_within_0.04_Å": "mm2", "in_words": "One P lies between the sites, with 1 P at 2.16 Å and 3 Zn at 2.43 to 2.49 Å. One P lies between the sites, with 1 P at 2.16 Å and 3 Zn at 2.43 to 2.48 Å. A site of Te, which in the perfect crystal has 4 neighbours at a mean 2.66 Å, is empty, with 2 Zn at 2.58 Å, 1 Zn at 2.74 Å and 1 Zn at 3.29 Å from its middle. A site of Te, which in the perfect crystal has 4 neighbours at a mean 2.66 Å, is empty, with 3 Zn at 2.58 to 2.73 Å and 1 Zn at 3.29 Å from its middle. The host's other largest moves are Zn by 0.62 Å and Zn by 0.62 Å. The largest moments, in μB, are 0.30 on P, 0.29 on P and 0.12 on Zn.", "nearest_atoms_Å": ["P 0.29 0.77 -0.77", "P 0.29 -0.77 0.77", "Zn 1.23 -2.83 -0.09", "Zn 1.23 2.83 0.09", "Zn 1.23 0.09 2.83", "Zn 1.23 -0.09 -2.83", "Zn -1.95 -0.01 0.01", "Zn -2.20 -3.43 3.43", "Zn -2.20 3.43 -3.43"]}, "Bader_charges_and_volumes_in_HSE06": "P -0.54 e and 30.0 Å³; P -0.54 e and 30.0 Å³; the perfect host's Te -0.64 e and 41.0 Å³; the perfect host's Zn +0.64 e and 17.0 Å³", "elastic_dipole_eV": {"HSE06": [4.1, -0.1, -0.1, 0.6, 0.0, 0.0], "DD-r²SCAN": [3.9, -0.6, -0.6, 1.0, 0.0, 0.0], "r²SCAN": [3.4, -1.0, -1.0, 1.0, 0.0, 0.0]}, "relaxation_volume_Å3": {"HSE06": 4.4, "DD-r²SCAN": 2.9, "r²SCAN": 1.5}, "relaxation_volume_with_the_Fermi_level_at_the_conduction_band_Å3": {"HSE06": 21.9, "DD-r²SCAN": 19.8, "r²SCAN": 17.7}, "slopes_of_the_formation_energy": {"meV_per_%_of_biaxial_strain": {"(0 0 1), (0 1 0)": {"HSE06": -41, "DD-r²SCAN": -39, "r²SCAN": -35}, "(1 0 0)": {"HSE06": 47, "DD-r²SCAN": 54, "r²SCAN": 56}}, "meV_per_%_of_strain_under_uniaxial_stress": {"[1 1 0], [1 -1 0], [1 0 -1], [1 0 1]": {"HSE06": -20, "DD-r²SCAN": -19, "r²SCAN": -17}, "[0 1 1]": {"HSE06": 17, "DD-r²SCAN": 17, "r²SCAN": 18}, "[0 1 -1]": {"HSE06": 30, "DD-r²SCAN": 36, "r²SCAN": 38}}}}, {"charge": 0, "net_spin_μB": 0, "structure_in_HSE06": {"point_group_within_0.04_Å": "1", "in_words": "One P has 3 Zn at 2.33 to 2.41 Å and 1 Te at 2.57 Å, and lies 1.01 Å from a site of Te, which in the perfect crystal has 4 neighbours at a mean 2.66 Å. One P has 4 Zn at 2.29 to 2.35 Å, and lies on a site of Te, which in the perfect crystal has 4 neighbours at a mean 2.66 Å. The host's other largest moves are Te by 0.88 Å, Zn by 0.72 Å, Zn by 0.58 Å and Zn by 0.56 Å.", "nearest_atoms_Å": ["P 1.90 0.32 1.75", "P -1.90 -0.32 -1.75", "Zn 0.80 2.01 0.66", "Zn -2.41 -0.85 0.47", "Zn 0.54 -0.99 3.13", "Zn 3.26 1.70 3.09", "Zn 3.20 -0.99 0.30", "Zn -2.81 1.59 -2.88", "Zn 0.03 -1.25 -2.86", "Te -3.72 -2.14 -1.73", "Zn -6.14 -4.57 0.50"]}, "Bader_charges_and_volumes_in_HSE06": "P -0.67 e and 30.3 Å³; P -0.92 e and 30.1 Å³", "elastic_dipole_eV": {"HSE06": [-4.6, -5.3, 0.6, 1.4, 2.0, -1.3], "DD-r²SCAN": [-5.4, -6.0, 0.1, 1.5, 2.1, -1.6], "r²SCAN": [-5.6, -6.2, -0.2, 1.5, 2.1, -1.7]}, "relaxation_volume_Å3": {"HSE06": -10.5, "DD-r²SCAN": -11.9, "r²SCAN": -12.8}, "slopes_of_the_formation_energy": {"meV_per_%_of_biaxial_strain": {"(0 0 1)": {"HSE06": 105, "DD-r²SCAN": 115, "r²SCAN": 116}, "(0 1 0)": {"HSE06": -16, "DD-r²SCAN": -13, "r²SCAN": -10}, "(1 0 0)": {"HSE06": -3, "DD-r²SCAN": 1, "r²SCAN": 4}}, "meV_per_%_of_strain_under_uniaxial_stress": {"[1 1 0]": {"HSE06": 65, "DD-r²SCAN": 74, "r²SCAN": 74}, "[1 -1 0]": {"HSE06": 39, "DD-r²SCAN": 40, "r²SCAN": 41}, "[1 0 -1], [0 1 -1]": {"HSE06": 13, "DD-r²SCAN": 15, "r²SCAN": 16}, "[0 1 1]": {"HSE06": -15, "DD-r²SCAN": -14, "r²SCAN": -13}, "[1 0 1]": {"HSE06": -28, "DD-r²SCAN": -27, "r²SCAN": -26}}}}, {"charge": -2, "net_spin_μB": 0, "structure_in_HSE06": {"point_group_within_0.04_Å": "mm2", "in_words": "One P has 4 Zn at 2.33 to 2.37 Å, and lies on a site of Te, which in the perfect crystal has 4 neighbours at a mean 2.66 Å. A second has the same distances. The host's other largest moves are Zn by 0.42 Å, Zn by 0.39 Å, Zn by 0.39 Å and Zn by 0.33 Å.", "nearest_atoms_Å": ["P 0.00 1.48 -1.48", "P 0.00 -1.48 1.48", "Zn -1.34 -2.83 2.83", "Zn 1.37 -2.85 0.18", "Zn -1.34 2.83 -2.83", "Zn 1.37 2.85 -0.18", "Zn 1.37 -0.18 2.85", "Zn 1.37 0.18 -2.85", "Zn -1.11 0.00 0.00"]}, "Bader_charges_and_volumes_in_HSE06": "P -0.93 e and 29.6 Å³; P -0.93 e and 29.6 Å³", "elastic_dipole_eV": {"HSE06": [-11.6, -12.0, -12.0, 0.5, 0.0, 0.0], "DD-r²SCAN": [-12.4, -12.8, -12.8, 0.5, 0.0, 0.0], "r²SCAN": [-12.5, -12.9, -12.9, 0.5, 0.0, 0.0]}, "relaxation_volume_Å3": {"HSE06": -40.0, "DD-r²SCAN": -40.0, "r²SCAN": -41.1}, "relaxation_volume_with_the_Fermi_level_at_the_conduction_band_Å3": {"HSE06": -75.1, "DD-r²SCAN": -73.8, "r²SCAN": -73.4}, "slopes_of_the_formation_energy": {"meV_per_%_of_biaxial_strain": {"(0 0 1), (0 1 0)": {"HSE06": 108, "DD-r²SCAN": 113, "r²SCAN": 114}, "(1 0 0)": {"HSE06": 115, "DD-r²SCAN": 121, "r²SCAN": 122}}, "meV_per_%_of_strain_under_uniaxial_stress": {"[1 1 0], [1 -1 0], [1 0 -1], [0 1 1], [1 0 1]": {"HSE06": 53, "DD-r²SCAN": 56, "r²SCAN": 57}, "[0 1 -1]": {"HSE06": 61, "DD-r²SCAN": 65, "r²SCAN": 65}}}}], "levels": [{"transition": "(+1/0)", "notes": ["In r²SCAN it lies outside the gap."], "above_the_valence_band_eV": {"HSE06": 0.26, "DD-r²SCAN": 0.24, "r²SCAN": -0.1}, "growth_of_its_distance_from_the_valence_band_meV_per_GPa": {"HSE06": -92, "DD-r²SCAN": -92, "r²SCAN": -90}, "growth_of_its_distance_from_the_conduction_band_meV_per_GPa": {"HSE06": 202, "DD-r²SCAN": 197, "r²SCAN": 191}}, {"transition": "(0/-2)", "notes": ["In r²SCAN it lies outside the gap."], "above_the_valence_band_eV": {"HSE06": 0.31, "DD-r²SCAN": 0.26, "r²SCAN": -0.09}, "growth_of_its_distance_from_the_valence_band_meV_per_GPa": {"HSE06": -92, "DD-r²SCAN": -88, "r²SCAN": -88}, "growth_of_its_distance_from_the_conduction_band_meV_per_GPa": {"HSE06": 202, "DD-r²SCAN": 193, "r²SCAN": 189}}], "agreement_of_the_methods": "Each of the defect's volumes and slopes has 3 methods. Of the 25 that aren't close to zero, they agree on every sign, and their range is a median 7% of the largest size. They agree on the order of the charges' volumes.", "series_in_HSE06": {"hydrostatic_pressure": {"volume_change_%": [-1.5, 0.0, 1.5], "pressure_GPa": [0.74, 0.0, -0.69], "band_gap_eV": [2.234, 2.156, 2.078], "charge_+1": {"change_in_formation_energy_meV": [17, 0, -22], "the_same_at_the_conduction_band_meV": [95, 0, -100], "mean_distance_from_P_to_its_1_nearest_P_Å": [2.164, 2.164, 2.165]}, "charge_0": {"change_in_formation_energy_meV": [-51, 0, 42], "mean_distance_from_P_to_its_3_nearest_Zn_Å": [2.375, 2.385, 2.396], "mean_distance_from_P_to_its_4_nearest_Zn_Å": [2.324, 2.333, 2.342]}, "charge_-2": {"change_in_formation_energy_meV": [-183, 0, 173], "mean_distance_from_P_to_its_4_nearest_Zn_Å": [2.333, 2.343, 2.353]}, "(+1/0)_above_the_valence_band_eV": [0.188, 0.256, 0.32], "(0/-2)_above_the_valence_band_eV": [0.243, 0.309, 0.375]}, "biaxial_strain_on_(0 0 1)_unless_another_is_named": {"strain_%": [-2.0, -1.0, 0.0, 1.0, 2.0], "stress_GPa": [-1.41, -0.68, 0.0, 0.64, 1.24], "volume_change_per_unit_strain": 0.93, "band_gap_eV": [2.187, 2.174, 2.156, 2.055, 1.957], "rise_of_the_valence_top_beyond_its_mean_slope_meV": [60, 29, 0, 51, 98], "what_spin–orbit_coupling_would_add_to_that_rise_meV": [3, 2, 0, -24, -44], "charge_+1": {"plane": ["(1 0 0)", "(1 0 0)", null, "(0 0 1)", "(0 0 1)"], "change_in_formation_energy_meV": [-48, -22, 0, 6, 2], "the_same_at_the_conduction_band_meV": [-17, -4, 0, -94, -197], "mean_distance_from_P_to_its_1_nearest_P_Å": [2.158, 2.161, 2.164, 2.164, 2.163]}, "charge_0": {"plane": ["(0 0 1)", "(0 0 1)", null, "(0 1 0)", "(0 1 0)"], "change_in_formation_energy_meV": [-232, -110, 0, -19, -44], "mean_distance_from_P_to_its_3_nearest_Zn_Å": [2.374, 2.379, 2.385, 2.392, 2.398], "mean_distance_from_P_to_its_4_nearest_Zn_Å": [2.321, 2.327, 2.333, 2.337, 2.342]}, "charge_-2": {"plane": ["(1 0 0)", "(1 0 0)", null, "(0 0 1)", "(0 0 1)"], "change_in_formation_energy_meV": [-357, -174, 0, 3, 12], "mean_distance_from_P_to_its_4_nearest_Zn_Å": [2.33, 2.337, 2.343, 2.349, 2.354]}, "(+1/0)_above_the_valence_band_eV": [0.072, 0.167, 0.256, 0.23, 0.21], "(0/-2)_above_the_valence_band_eV": [0.247, 0.278, 0.309, 0.32, 0.337]}, "uniaxial_stress_along_[1 1 0]_unless_another_is_named": {"strain_%": [-1.0, 0.0, 1.0], "stress_GPa": [-0.66, 0.0, 0.64], "volume_change_per_unit_strain": 0.46, "band_gap_eV": [2.129, 2.156, 2.106], "rise_of_the_valence_top_beyond_its_mean_slope_meV": [48, 0, 25], "what_spin–orbit_coupling_would_add_to_that_rise_meV": [-22, 0, -2], "charge_+1": {"direction": ["[0 1 -1]", null, "[1 1 0]"], "change_in_formation_energy_meV": [14, 0, 1], "the_same_at_the_conduction_band_meV": [-12, 0, -49], "mean_distance_from_P_to_its_1_nearest_P_Å": [2.163, 2.164, 2.166]}, "charge_0": {"direction": ["[1 1 0]", null, "[1 0 1]"], "change_in_formation_energy_meV": [-70, 0, -31], "mean_distance_from_P_to_its_3_nearest_Zn_Å": [2.384, 2.385, 2.387], "mean_distance_from_P_to_its_4_nearest_Zn_Å": [2.33, 2.333, 2.334]}, "charge_-2": {"direction": ["[0 1 -1]", null, "[0 1 1]"], "change_in_formation_energy_meV": [-158, 0, 1], "mean_distance_from_P_to_its_4_nearest_Zn_Å": [2.339, 2.343, 2.346]}, "(+1/0)_above_the_valence_band_eV": [0.172, 0.256, 0.224], "(0/-2)_above_the_valence_band_eV": [0.265, 0.309, 0.325]}}, "run_times": ["r²SCAN relaxation and search for lower states of the perfect supercell, in the DFT code (256 atoms): 494 s on 32 vCPUs (AMD EPYC).", "r²SCAN relaxation, in the DFT code, 4 runs (256 atoms): 299 to 1,568 s each on 32 vCPUs (AMD EPYC 9755).", "HSE06 relaxation and search for lower states of the perfect supercell, in the DFT code (256 atoms): 110 s on one H100.", "HSE06 relaxation and search for lower states, in the DFT code, 3 runs (256 atoms): 123 to 150 s each on one H100.", "HSE06 relaxations and searches for lower states under strain of the perfect supercell, in the DFT code, 8 runs (256 atoms): 213 to 430 s each on one H100.", "HSE06 relaxations and searches for lower states under strain, in the DFT code, 3 runs (256 atoms): 888 to 940 s each on one H100.", "DD-r²SCAN relaxation and search for lower states of the perfect supercell, in the DFT code (256 atoms): 155 s on one H100.", "DD-r²SCAN relaxation and search for lower states, in the DFT code, 3 runs (256 atoms): 153 to 198 s each on one H100.", "r²SCAN relaxation and search for lower states, in the DFT code, 3 runs (256 atoms): 720 to 1,523 s each on 32 vCPUs (AMD EPYC 9755, Intel Xeon 6975P-C, Intel Xeon Platinum 8488C)."]}